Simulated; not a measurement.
{"fragment": "Al(N(CH3)2)Br2", "formula": "AlC2H6NBr2", "face": "Al₃Ti(110)", "about": "Part of a network of reactions for the thermal atomic layer deposition of Al3Ti on itself. The slab was cut from the crystal at rev-vdW-DF2's lattice (a = 3.833, c = 8.610 Å), and is 8.1 Å thick, with its lowest 57% of atoms held and Al outermost. In rev-vdW-DF2 it had the lowest surface energy of 23 endings of 9 low-index faces that aren't polar, each in its smallest cell, at chemical potentials midway between those of the film's equilibria with its two neighbouring solids. In rev-vdW-DF2's tests of this slab with Cl, CO and an adatom, a finer k-mesh than the energies' moved an energy of adsorption by up to 0.03 eV (1.9%), a wider cell (where the site was the same) by 0.007 eV (0.5%), and more held layers by 0.07 eV (4.5%), where the percentages are of those energies' mean size.", "method": "Plane-wave PAW DFT. rev-vdW-DF2 made the structures and vibrations, from starts that learned potentials proposed, and r²SCAN+rVV10, optB88-vdW and RPBE are single points on those structures. optB88-vdW is close kin to rev-vdW-DF2, so their agreement shows little, and RPBE has no dispersion, so it binds large fragments too weakly. A star marks what is adsorbed. Each fragment is alone in its cell on a clean face, where a film that grows is crowded and rough. Energies are electronic, with no zero-point energy unless they say so. The slab is Al66Ti18, with its lowest 48 atoms held, in a cell of 1.40 nm² by 25 Å, with a dipole correction. Its k-mesh is 2×2 shifted for structures and 3×3 shifted for energies, which are extrapolated from a Gaussian smearing of 0.2 eV. Each energy had a search for lower electronic states. rev-vdW-DF2's also tested for a magnet, and the other methods have spin only where it found one. Free molecules and solids were relaxed in rev-vdW-DF2 too, in cells and meshes of their own, and each method has one cutoff for them and the slab. Atoms count as bonded within 1.22 times the sum of their covalent radii plus 0.1 Å, and hollows of different stacking aren't told apart. Wavenumbers are with the slab held still, so by the reduced mass the stretch of a bond to one of its atoms is too low, by up to about half where that atom is much the lighter.", "search": "The learned potential PET-MAD relaxed 112 starts, which were made by docking it at random sites. It then tried 96 changes to the lowest. Another learned potential relaxed 144 more starts. DFT relaxed 4 of the proposed structures.", "known_errors": ["Against 9 binding energies of H, O and small molecules on Ru, Rh and Ir, derived from measurements, the mean absolute error was 0.33 eV (29% of the mean size) in rev-vdW-DF2, 0.49 (43%) in r²SCAN+rVV10, 0.33 (29%) in optB88-vdW and 0.29 (25%) in RPBE. In rev-vdW-DF2, all of them were too strong. RPBE's error is mostly that of NH₃ and two alkanes, which it binds too weakly or not at all. In rev-vdW-DF2, 7 differences between them of over 0.2 eV (0.61 on average) were 25% off, and 100% had the right sign. So rev-vdW-DF2 missed our pass mark (0.2 eV and 25%, with differences under 50% off and 85% right in sign). Trends between faces are barely tested. No measured case had a halogen, a precursor or a large ligand, or was on Mo or a compound.", "In all 26 whole reactions that were checked against tabulated enthalpies (of metal halides, carbonyls and RuO₄), all four methods put the way from the gaseous precursor to the film too far uphill, by a mean 1.6 to 1.9 eV a molecule (47% to 57% of the mean size). Their spread doesn't show this error, and how it's shared among the steps is unknown.", "A random 75 early fragments were searched again, about three times as hard and from another seed. In rev-vdW-DF2 that found a state over 0.1 eV lower (3% of a mean formation energy) in 6 of them, by at most 0.8 eV. The larger ones among them had had about 50 to 65 starts on PET-MAD, where later ones have 112."], "first_starts_that_became_something_else_on_PET-MAD": {"Al(N(CH3)2)Br* + Br*": 1}, "adsorption_energy_eV": {"reaction": "Al(N(CH3)2)Br2(g) → Al(N(CH3)2)Br2*", "rev-vdW-DF2": -2.57, "r²SCAN+rVV10": -2.69, "optB88-vdW": -2.57, "RPBE": -1.32, "range": "1.37 eV, 60% of their mean size (0.12 eV without RPBE)", "signs": "agree"}, "formation_energy_eV": {"reaction": "Al(solid) + 2 HBr(g) + 2 CH4(g) + NH3(g) → Al(N(CH3)2)Br2* + 3.5 H2(g)", "rev-vdW-DF2": -3.09, "r²SCAN+rVV10": -3.06, "optB88-vdW": -3.38, "RPBE": -1.3, "range": "2.08 eV, 77% of their mean size (0.32 eV without RPBE)", "signs": "agree"}, "desorption": {"about": "Whole, by detailed balance with an ideal gas, assuming that every collision sticks with no barrier, on 15 sites a nm². It may react sooner. The adsorbate's atoms vibrate harmonically on a rigid slab, with imaginary modes and those under 50 cm⁻¹ raised to that, which understates the entropy of what is loosely bound.", "°C": [200, 300, 400], "rev-vdW-DF2_zero_point_change_on_adsorbing_eV": 0.02, "free_energy_of_adsorption_at_10_Pa_eV": {"rev-vdW-DF2": [-1.12, -0.83, -0.54], "r²SCAN+rVV10": [-1.24, -0.95, -0.66], "optB88-vdW": [-1.12, -0.83, -0.54], "RPBE": [0.13, 0.42, 0.7]}, "log10_rate_constant_per_s": {"rev-vdW-DF2": [-8.2, -3.6, -0.4], "r²SCAN+rVV10": [-9.5, -4.7, -1.3], "optB88-vdW": [-8.2, -3.6, -0.4], "RPBE": [5.1, 7.4, 8.9], "range": [14.6, 12.1, 10.2], "range_without_RPBE": [1.3, 1.1, 0.9]}}, "in_rev-vdW-DF2": {"bonded": "Al to 4 Al and 1 Ti; Br to 1 Al; N to 1 Al", "bonds_to_the_slab_Å": {"Al1–Ti(s)": [2.76], "Al1–Al(s)": [2.81, 2.94, 2.98, 3.07], "Br3–Al(s)": [2.54], "N8–Al(s)": [2.01]}, "own_bonds_Å": {"Al1–Br2": 2.37, "Al1–Br3": 2.59, "Al1–N8": 2.0, "C4–N8": 1.48, "N8–C9": 1.48}, "bader_charge_e": -1.12, "bader_charges_e": {"Al1": 1.34, "Br2": -0.78, "Br3": -0.81, "C4": 0.29, "N8": -1.51, "C9": 0.29}, "work_function_eV": {"clean": 4.3, "with_it": 4.42}, "d_band_centre_of_the_bonded_atoms_when_clean_eV": 1.23, "largest_move_of_a_slab_atom_Å": 0.18, "wavenumbers_cm-1": "25 43 50 68 97 106 122 155 186 201 220 256 278 294 334 348 454 487 879 1017 1072 1088 1136 1203 1386 1413 1415 1433 1434 1449 2891 2903 2955 2967 2985 3005", "poses_and_their_eV_above_it_on_the_structures_mesh": [["Al to 4 Al and 1 Ti; Br to 1 Al; N to 1 Al", 0.0], ["Al to 2 Al; Br to 1 Al; N to 1 Al", 0.76]], "structure_Å": "Al1 0.00 0.00 1.50; Br2 1.89 -0.07 2.92; Br3 -1.16 2.02 2.63; C4 -0.51 -2.56 2.89; H5 -1.16 -3.45 2.95; H6 0.44 -2.85 2.42; H7 -0.29 -2.20 3.91; N8 -1.18 -1.50 2.09; C9 -2.44 -1.14 2.77; H10 -2.24 -0.76 3.79; H11 -3.09 -2.03 2.86; H12 -2.98 -0.37 2.21; Ti(s) 0.04 0.11 -1.26; Al(s) -1.39 -2.05 0.17; Al(s) 1.42 2.23 -0.05; Al(s) 1.42 -2.03 -0.09; Al(s) -1.35 2.26 0.10"}, "run_times": ["a search for a fragment's poses with the learned potential PET-MAD (96 atoms): 1,128 s on 16 vCPUs (Intel Xeon).", "relaxations with a learned potential, and not DFT (96 atoms): 24 s on one shared H100.", "rev-vdW-DF2 relaxation of a slab, 5 runs (84 to 96 atoms): 22 to 233 s each on 16 vCPUs (AMD EPYC, Intel Xeon).", "rev-vdW-DF2 single point on a slab, with a search for lower electronic states, 3 runs (84 to 96 atoms): 16 to 228 s each on 16 vCPUs (AMD EPYC).", "r²SCAN+rVV10 single point on a slab, with a search for lower electronic states, 2 runs (84 to 96 atoms): 87 to 139 s each on 16 vCPUs (AMD EPYC).", "optB88-vdW single point on a slab, with a search for lower electronic states, 2 runs (84 to 96 atoms): 23 to 48 s each on 16 vCPUs (AMD EPYC).", "RPBE single point on a slab, with a search for lower electronic states, 2 runs (84 to 96 atoms): 21 to 52 s each on 16 vCPUs (AMD EPYC, Intel Xeon).", "rev-vdW-DF2 force constants of an adsorbate by finite differences in the DFT code, 2 runs (96 atoms): 723 to 857 s each on 16 vCPUs (Intel Xeon)."]}